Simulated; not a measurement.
{"formula": "C5H7N5O6", "space_group": "P-1", "property": "band gap", "method": {"name": "HSE06, without phonons or spin–orbit coupling, but for the values that name the coupling", "program": "dft", "known_error": "In our tests on crystals of molecules or rare-gas atoms, HSE06's gap was 2 to 4.6 eV narrower than our G₀W₀'s and 3.8 narrower than one measured band gap, though 0.3 above one edge of absorption."}, "notes": ["Coordinates of k are in the reciprocal axes of the conventional cell."], "structure": {"cell": {"a": 4.855, "b": 7.303, "c": 11.969, "alpha": 81.89, "beta": 79.07, "gamma": 74.49}, "sites": [["C", "2i", 0.0063, 0.219, 0.1571], ["C", "2i", 0.0819, 0.994, 0.2962], ["C", "2i", 0.0904, 0.0531, 0.7682], ["C", "2i", 0.1181, 0.3312, 0.6457], ["C", "2i", 0.1676, 0.8779, 0.3956], ["H", "2i", 0.0092, 0.3476, 0.1013], ["H", "2i", 0.1047, 0.628, 0.4885], ["H", "2i", 0.2582, 0.8946, 0.9206], ["H", "2i", 0.2603, 0.2364, 0.2828], ["H", "2i", 0.3048, 0.2621, 0.7908], ["H", "2i", 0.4622, 0.5999, 0.6563], ["H", "2i", 0.4845, 0.7838, 0.5755], ["O", "2i", 0.2089, 0.4758, 0.6164], ["O", "2i", 0.209, 0.6044, 0.0541], ["O", "2i", 0.3221, 0.9099, 0.4571], ["O", "2i", 0.4503, 0.8218, 0.0348], ["O", "2i", 0.4378, 0.2985, 0.3602], ["O", "2i", 0.5037, 0.4036, 0.8261], ["N", "2i", 0.0557, 0.7187, 0.4167], ["N", "2i", 0.1355, 0.9113, 0.8552], ["N", "2i", 0.1387, 0.1644, 0.2471], ["N", "2i", 0.187, 0.2138, 0.7421], ["N", "2i", 0.3846, 0.6724, 0.087]], "relaxed_in": "r²SCAN+rVV10", "starting_structure": "a measured one from the Crystallography Open Database"}, "values": {"band_gap_eV": 4.23, "gap_type": "direct", "valence_top_at": "zone-boundary point k = (0.5, 0.5, 0.5)", "conduction_bottom_at": "zone-boundary point k = (0.5, 0.5, 0.5)", "least_direct_gap_eV": 4.23, "band_gap_with_spin_orbit_eV": 4.23}, "ground_state": {"method": "r²SCAN+rVV10", "program": "dft", "energy_above_hull_meV_per_atom": 254, "band_gap_eV": 3.37, "magnetic_order": "none"}, "notes_on_the_results": {"notes": ["Spin–orbit coupling doesn't change the gap in r²SCAN on this structure, and so is taken not to change HSE06's.", "The remaining notes are on the crystal's structure and ground state.", "Its volume ends 8% smaller than in the measured structure from which it began. The calculation leaves out thermal and zero-point expansion."]}, "run_times": {"this_property": ["HSE06 single point with band energies (46 atoms, 16 k-points, bands at 4 k-points): 27 s on 16 vCPUs (AMD EPYC).", "r²SCAN single point, 2 runs (46 atoms): 7 s (24 k-points) and 17 s (112 k-points) on 16 vCPUs (AMD EPYC).", "r²SCAN single point with band energies, 3 runs (46 atoms, 24 k-points): from 12 s (bands at 30 k-points) to 17 s (bands at 131 k-points) on 16 vCPUs, summing to 44 s.", "r²SCAN+SOC single point with band energies (46 atoms, 24 k-points, with a search for the band edges over many further k-points): 17 s on 16 vCPUs (AMD EPYC).", "Together these used 30 vCPU-minutes.", "Of these, the runs added for a study of the band edges with spin–orbit coupling (methods run: r²SCAN, r²SCAN+SOC) used 23 vCPU-minutes.", "A calculation may also rest on runs that weren't added for it."]}}